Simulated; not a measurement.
{"formula": "Sc2CrRh5B2", "space_group": "P4/mbm", "property": "optical response and colour of a metal", "method": {"name": "r²SCAN", "program": "dft", "known_error": "In our tests on 21 metals, its reflectance near 633 nm missed the measured one by 4 percentage points in the median, but by 19 to 28 in copper, TiN and AuAl₂, and in an earlier test by 38 in VN."}, "notes": ["The spectrum is that of independent particles, without local fields or spin–orbit coupling. The free electrons' damping isn't calculated, but taken as 0.1 eV. The transitions between bands are smeared by 0.1 eV, and their lifetimes, which would smooth peaks and dips, are left out.", "A reflectance is a flat surface's at normal incidence, and the colour is that of its mirror reflection in daylight. They and ε are means over polarisations. The film is free-standing and has that mean ε, and the sunlight is AM1.5G. The sphere is far smaller than the wavelength, and a value for a range is a mean over photon energy.", "These are the figures of the magnetic order that is given, and can change much with that order. The plasma energy and colour can be far off if the moments are false. Its magnetic order, with its orbitals, has less symmetry than the structure, and so adds to any difference between polarisations. Domains, or warmth, would average that part out.", "The lowest plasmon is taken as the first energy at which ε₁ rises through zero with an ε₂ under 2, or under 5 if that zero is sharp. The strongest peak of energy loss can lie far higher. Over 8 eV ε₁ often grazes zero, so the plasmon can be many eV wide, and another zero could have counted. Its energy hasn't been tested against measurement.", "The remaining notes are on the crystal's structure and ground state.", "r²SCAN can give a metal moments that are too large, or that the real one lacks, and can choose the wrong order."], "caution": "The crystal's structure or ground state is in some doubt; see the notes after the results.", "values": {"unscreened_plasma_energy_of_free_electrons_eV": 2.34, "least_unscreened_plasma_energy_over_polarisations_eV": 1.77, "polarisation_of_plasmon_and_onset": "along c", "lowest_plasmon_eV": 13.54, "interband_onset_eV": null, "reflectance_percent": {"450 nm": 48, "550 nm": 52, "633 nm": 55, "650 nm": 55}, "permittivity_at_633_nm": {"ε1": 1.8, "ε2": 23}, "interband_ε2": {"0.5 eV": 66, "0.75 eV": 62, "1 eV": 34, "1.25 eV": 28, "1.5 eV": 27, "2 eV": 22, "3 eV": 14, "5 eV": 11}, "colour_CIELAB": {"L*": 77, "a*": 2, "b*": 5, "C*": 5}, "sunlight_absorbed_by_an_opaque_piece_percent": 44, "daylight_through_a_10_nm_film_percent": 23, "width_of_hyperbolic_range_eV": 0.0, "absorption_of_a_small_sphere_in_water_um2_per_um3": {"400 to 700 nm": 14, "700 to 1350 nm": 4.5}, "mean_interband_ε2_from_800_to_2500_nm": 42}, "structure": {"cell": {"a": 9.343, "c": 3.043}, "sites": [["Sc", "4g", 0.176, 0.676, 0], ["Cr", "2a", 0, 0, 0], ["Rh", "2c", 0, 0.5, 0.5], ["Rh", "8j", 0.0709, 0.22, 0.5], ["B", "4g", 0.3758, 0.8758, 0]], "relaxed_in": "r²SCAN", "starting_structure": "a measured one from the Crystallography Open Database"}, "ground_state": {"method": "r²SCAN", "program": "dft", "energy_above_hull_meV_per_atom": 0, "magnetic_order": "antiferromagnetic"}, "notes_on_the_results": {"notes": ["The free electrons' plasma energy is 2.34 eV (1.8 across c and 3.2 along c). The plasmon is given for light polarised along c, where the crystal conducts best. That polarisation's ε₁ first rises through zero at 0.38 eV, but with an ε₂ of 120 that is too damped to count as a plasmon. The lowest zero that is sharp, or has little loss, is the plasmon at 13.54 eV.", "For light polarised along c, the ε₂ of the transitions between bands is already over 1 at 0.3 eV, the lowest energy that is looked at, so no onset is given. A clear window, in which it stays under 1 just above the plasmon, is looked for only where the plasmon lies under 5 eV.", "At 633 nm, by axis, ε is 4.3 + 24i across c and −3.2 + 20i along c. Depending on the polarisation, it reflects 54% across c and 57% along c, a contrast of 3 points.", "The absorption of a small sphere of it in water has no strong, clear peak between 0.5 and 5 eV, but rises to 46 μm² per μm³ by 5 eV. The sphere's plasmon needs ε₁ near −3.5 and a small ε₂.", "From 0.65 eV to 2.37 eV, ε₁ is negative for one polarisation and positive for another, and that is the widest of several such stretches. But to count as hyperbolic it has to be larger in size than ε₂ in both, and no such range is 0.05 eV wide. Within that stretch it comes nearest at 1.15 eV, where ε is 11 + 29i across c and −13 + 31i along c.", "The remaining notes are on the crystal's structure and ground state.", "A non-collinear magnetic order, of which none was calculated, is likely to be lower."]}, "run_times": {"this_property": ["r²SCAN single point with independent-particle optics (40 atoms, 160 k-points, 325 empty bands, spin-polarised): 7.4 h on 16 vCPUs (AMD EPYC)."]}}